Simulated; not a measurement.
{"formula": "Au5Zn4", "space_group": "P6_3/mcm", "property": "relaxed structure and formation energy", "method": {"name": "r²SCAN", "program": "dft", "known_error": "On alloys and other crystals with few anions or none in our tests, it missed measured formation enthalpies by 0.05 eV per atom and volumes by 1.5% on average. Its competing phases and elements may have used any of our builds. Put on one zero, their energies agreed within 0.13 meV per atom in nine of ten, but about one magnetic run in fifty ended in another state."}, "notes": ["A learned potential took the relaxation's first steps, and DFT finished it. No distortion of lower symmetry was looked for, except any that an order of spins or orbitals brings, so the crystal may be unstable against one.", "The values with spin–orbit coupling rest on a further run, with no atom moved. All the others leave it out.", "The hull is built from a list of measured and predicted phases of these elements, in the same method. Most of those were relaxed by a learned potential and then loosely by DFT, which in a few left the potential's cell as it was.", "In our tests the cohesive energies of 22 transition metals missed by 0.4 eV per atom on average, and a compound carries its elements' errors in proportion.", "The states at the Fermi level are averaged over about 0.1 eV.", "A label such as Au1 counts that element's sites, in the structure's order.", "The formation energy is relative to fcc Au and hcp Zn.", "Our list of phases has no other structure of this formula, so none was compared."], "values": {"formation_energy_eV_per_atom": -0.189, "energy_above_hull_meV_per_atom": 25, "cohesive_energy_eV_per_atom": 2.74, "band_gap_eV": 0.0, "states_at_fermi_level_per_eV_per_atom": 0.26, "unenhanced_sommerfeld_coefficient_mJ_per_K2_per_mol_of_atoms": 0.62, "density_g_per_cm3": 14.34, "volume_Å3_per_atom": 16.04, "magnetic_order": "none", "formation_energy_with_spin_orbit_eV_per_atom": -0.193, "band_gap_with_spin_orbit_eV": 0.0, "states_at_fermi_level_with_spin_orbit_per_eV_per_atom": 0.27, "dimensions_of_bonding": 3, "is_polar": false, "nearest_neighbours_Å": {"Au–Zn": 2.61, "Au–Au": 2.76}, "neighbours": {"Au1": "8 Au (2 at 2.76 and 6 at 3.07 Å) and 6 Zn at 2.83 Å", "Au2": "7 Zn at 2.61 to 2.81 Å and 4 Au at 3.07 Å", "Zn1": "6 Au at 2.68 Å and 8 Zn (2 at 2.76 and 6 at 3.16 Å)", "Zn2": "9 Au at 2.61 to 2.83 Å and 2 Zn at 3.16 Å"}, "lowest_mixture_of_other_formulas": [{"formula": "AuZn", "space_group": "P2_13", "share_of_atoms": 0.556, "formation_energy_eV_per_atom": -0.232, "structure_is_by_analogy": true}, {"formula": "Au5Zn3", "space_group": "Ibam", "share_of_atoms": 0.444, "formation_energy_eV_per_atom": -0.192, "structure_is_from": "the Materials Project"}], "energy_above_that_mixture_meV_per_atom": 25}, "structure": {"cell": {"a": 7.772, "c": 5.519}, "sites": [["Au", "4d", "1/3", "2/3", 0], ["Au", "6g", 0.2963, 0, 0.25], ["Zn", "2b", 0, 0, 0], ["Zn", "6g", 0.6344, 0, 0.25]], "relaxed_in": "r²SCAN", "before_relaxation": {"source": "a calculated one from the Alexandria database", "space_group": "P6_3/mcm", "cell": {"a": 7.872, "c": 5.578}, "sites": [["Au", "4d", "1/3", "2/3", 0], ["Au", "6g", 0.297, 0, 0.25], ["Zn", "2b", 0, 0, 0], ["Zn", "6g", 0.6341, 0, 0.25]]}}, "notes_on_the_results": {"notes": ["The AuZn in the mixture lies 10 meV per atom below a measured form, which is in space group Pm-3m (COD 1510322).", "The relaxed crystal is itself among the listed phases, one from Alexandria.", "No lower state came from starting with parallel spins."]}, "run_times": {"relaxation_and_ground_state": ["The learned potential PET-MAD, first guess at the structure, which DFT may not use (18 atoms): 17 s on 4 vCPUs (AMD EPYC).", "r²SCAN single point, 4 runs (18 atoms): from 12 s (175 k-points, spin-polarised, light settings) to 29 s (441 k-points) on 4 vCPUs, summing to 69 s.", "r²SCAN single point (18 atoms, 175 k-points, spin-polarised, light settings): 9 s on 16 vCPUs (AMD EPYC).", "r²SCAN relaxation, 2 runs (18 atoms): 54 s (175 k-points, 5 steps) and 58 s (441 k-points, 4 steps) on 4 vCPUs (Intel Xeon).", "r²SCAN single point with band energies (18 atoms, 175 k-points, bands at 96 k-points): 2.0 min on 4 vCPUs (Intel Xeon Platinum 8375C).", "r²SCAN single point with density of states (18 atoms, 96 k-points, 768-point k-mesh for the density of states): 53 s on 4 vCPUs (Intel Xeon Platinum 8124M).", "r²SCAN+SOC single point with density of states (18 atoms, 96 k-points, 768-point k-mesh for the density of states): 51 s on 16 vCPUs (AMD EPYC).", "Together these used 41 vCPU-minutes."]}}